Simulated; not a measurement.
{"formula": "Y3MgRh8", "space_group": "R3m", "property": "optical response and colour of a metal", "method": {"name": "r²SCAN", "program": "dft", "known_error": "In our tests on 21 metals, its reflectance near 633 nm missed the measured one by 4 percentage points in the median, but by 19 to 28 in copper, TiN and AuAl₂, and in an earlier test by 38 in VN."}, "notes": ["The spectrum is that of independent particles, without local fields or spin–orbit coupling. The free electrons' damping isn't calculated, but taken as 0.1 eV. The transitions between bands are smeared by 0.1 eV, and their lifetimes, which would smooth peaks and dips, are left out.", "A reflectance is a flat surface's at normal incidence, and the colour is that of its mirror reflection in daylight. They and ε are means over polarisations. The film is free-standing and has that mean ε, and the sunlight is AM1.5G. The sphere is far smaller than the wavelength, and a value for a range is a mean over photon energy.", "The lowest plasmon is taken as the first energy at which ε₁ rises through zero with an ε₂ under 2, or under 5 if that zero is sharp. The strongest peak of energy loss can lie far higher. Over 8 eV ε₁ often grazes zero, so the plasmon can be many eV wide, and another zero could have counted. Its energy hasn't been tested against measurement."], "values": {"unscreened_plasma_energy_of_free_electrons_eV": 3.89, "least_unscreened_plasma_energy_over_polarisations_eV": 3.7, "polarisation_of_plasmon_and_onset": "none, as they are those of the mean ε", "lowest_plasmon_eV": 9.75, "interband_onset_eV": null, "reflectance_percent": {"450 nm": 60, "550 nm": 66, "633 nm": 69, "650 nm": 69}, "permittivity_at_633_nm": {"ε1": -14, "ε2": 26}, "interband_ε2": {"0.5 eV": 73, "0.75 eV": 67, "1 eV": 68, "1.25 eV": 48, "1.5 eV": 45, "2 eV": 24, "3 eV": 13, "5 eV": 7.4}, "plasmonic_quality_−ε1/ε2_at_633_nm": 0.54, "colour_CIELAB": {"L*": 85, "a*": 1, "b*": 5, "C*": 5}, "sunlight_absorbed_by_an_opaque_piece_percent": 32, "daylight_through_a_10_nm_film_percent": 20, "width_of_hyperbolic_range_eV": 0.0, "absorption_of_a_small_sphere_in_water_um2_per_um3": {"400 to 700 nm": 15, "700 to 1350 nm": 3.0}, "mean_interband_ε2_from_800_to_2500_nm": 60}, "structure": {"cell": {"a": 5.263, "c": 25.787}, "sites": [["Y", "3a", 0, 0, 0], ["Y", "3a", 0, 0, 0.1276], ["Y", "3a", 0, 0, 0.5078], ["Mg", "3a", 0, 0, 0.6306], ["Rh", "3a", 0, 0, 0.3157], ["Rh", "3a", 0, 0, 0.8159], ["Rh", "9b", 0.1669, 0.8331, 0.3986], ["Rh", "9b", 0.1672, 0.8328, 0.8999]], "relaxed_in": "r²SCAN", "starting_structure": "a calculated one from the Alexandria database"}, "ground_state": {"method": "r²SCAN", "program": "dft", "energy_above_hull_meV_per_atom": 0, "magnetic_order": "none"}, "notes_on_the_results": {"notes": ["The free electrons' plasma energy is 3.89 eV (4.0 across c and 3.7 along c). The mean ε₁ first rises through zero at 0.80 eV, but with an ε₂ of 67 that is too damped to count as a plasmon. The lowest zero that is sharp, or has little loss, is the plasmon at 9.75 eV.", "The mean ε₂ of the transitions between bands is already over 1 at 0.3 eV, the lowest energy that is looked at, so no onset is given. A clear window, in which it stays under 1 just above the plasmon, is looked for only where the plasmon lies under 5 eV.", "The absorption of a small sphere of it in water has no strong, clear peak between 0.5 and 5 eV, but rises to 72 μm² per μm³ by 5 eV. The sphere's plasmon needs ε₁ near −3.5 and a small ε₂."]}, "run_times": {"this_property": ["r²SCAN single point with independent-particle optics (12 atoms, 256 k-points, 208 bands, k·p interpolation between the k-points): 3.3 min on 4 vCPUs (Intel Xeon)."]}}